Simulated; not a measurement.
{"formula": "Sc8HfZr2", "space_group": "C2/m", "property": "relaxed structure and formation energy", "method": {"name": "r²SCAN", "program": "dft", "known_error": "On alloys and other crystals with few anions or none in our tests, it missed measured formation enthalpies by 0.05 eV per atom and volumes by 1.5% on average. Its competing phases and elements may have used any of our builds. Put on one zero, their energies agreed within 0.13 meV per atom in nine of ten, but about one magnetic run in fifty ended in another state."}, "notes": ["A learned potential took the relaxation's first steps, and DFT finished it. No distortion of lower symmetry was looked for, except any that an order of spins or orbitals brings, so the crystal may be unstable against one.", "The values with spin–orbit coupling rest on a further run, with no atom moved and the spins started along c. All the others leave it out.", "The hull is built from a list of measured and predicted phases of these elements, in the same method. Most of those were relaxed by a learned potential and then loosely by DFT, which in a few left the potential's cell as it was.", "In our tests the cohesive energies of 22 transition metals missed by 0.4 eV per atom on average, and a compound carries its elements' errors in proportion.", "The states at the Fermi level are averaged over about 0.1 eV.", "A label such as Sc1 counts that element's sites, in the structure's order.", "The formation energy is relative to hcp Sc (ferromagnetic in r²SCAN, unlike the real metal; the moments lower that metal by about 40 meV per Sc atom), hcp Hf and ω-Zr (lower in r²SCAN than its usual form).", "Our list of phases has no other structure of this formula, so none was compared."], "caution": "Some of these results are doubtful; see the notes after them.", "structure": {"cell": {"a": 16.64, "b": 4.592, "c": 7.253, "beta": 104.92}, "sites": [["Sc", "4i", 0.0873, 0, 0.4495], ["Sc", "4i", 0.1758, 0, 0.9051], ["Sc", "4i", 0.2748, 0, 0.3643], ["Sc", "4i", 0.3692, 0, 0.8247], ["Hf", "2a", 0, 0, 0], ["Zr", "4i", 0.4568, 0, 0.2671]], "relaxed_in": "r²SCAN", "before_relaxation": {"source": "a calculated one from the Alexandria database", "space_group": "C2/m", "cell": {"a": 16.546, "b": 4.545, "c": 7.212, "beta": 104.85}, "sites": [["Sc", "4i", 0.0871, 0, 0.4511], ["Sc", "4i", 0.1766, 0, 0.9045], ["Sc", "4i", 0.2749, 0, 0.363], ["Sc", "4i", 0.3688, 0, 0.8252], ["Hf", "2a", 0, 0, 0], ["Zr", "4i", 0.4556, 0, 0.2663]]}}, "values": {"formation_energy_eV_per_atom": 0.07, "energy_above_hull_meV_per_atom": 79, "cohesive_energy_eV_per_atom": 4.47, "band_gap_eV": 0.0, "states_at_fermi_level_per_eV_per_atom": 1.32, "unenhanced_sommerfeld_coefficient_mJ_per_K2_per_mol_of_atoms": 3.11, "density_g_per_cm3": 4.47, "volume_Å3_per_atom": 24.34, "magnetic_order": "antiferromagnetic", "kind_of_order_is_decided_in_this_method": true, "net_moment_μB_per_formula_unit": 0.0, "formation_energy_with_spin_orbit_eV_per_atom": 0.069, "band_gap_with_spin_orbit_eV": 0.0, "states_at_fermi_level_with_spin_orbit_per_eV_per_atom": 1.32, "dimensions_of_bonding": 3, "is_polar": false, "nearest_neighbours_Å": {"Sc–Zr": 3.13, "Sc–Hf": 3.17, "Sc–Sc": 3.17}, "neighbours": {"Sc1": "7 Sc at 3.17 to 3.33 Å, 4 Zr (2 at 3.20 and 2 at 3.29 Å) and 1 Hf at 3.21 Å [cuboctahedron]", "Sc2": "1 Hf at 3.17 Å, 2 Zr at 3.21 Å and 9 Sc at 3.23 to 3.41 Å [cuboctahedron]", "Sc3": "11 Sc at 3.25 to 3.35 Å and 1 Zr at 3.28 Å [cuboctahedron]", "Sc4": "2 Zr at 3.13 and 3.16 Å, 2 Hf at 3.19 Å and 8 Sc at 3.23 to 3.41 Å [cuboctahedron]", "Hf": "8 Sc (2 at 3.17, 4 at 3.19 and 2 at 3.21 Å) and 4 Zr at 3.20 Å [cuboctahedron]", "Zr": "9 Sc at 3.13 to 3.29 Å, 2 Hf at 3.20 Å and 1 Zr at 3.31 Å [cuboctahedron]"}, "lowest_mixture_of_other_formulas": [{"formula": "Sc", "share_of_atoms": 0.727}, {"formula": "HfZr2", "space_group": "P6/mmm", "share_of_atoms": 0.273, "formation_energy_eV_per_atom": -0.03, "structure_is_from": "OQMD"}], "energy_above_that_mixture_meV_per_atom": 79}, "notes_on_the_results": {"notes": ["DFT often gives a metal weak moments that the real one lacks, so this one's may not be real."]}, "run_times": {"relaxation_and_ground_state": ["The learned potential PET-MAD, first guess at the structure, which DFT may not use (11 atoms): 12 s on 4 vCPUs (AMD EPYC).", "r²SCAN single point, 2 runs (11 atoms): 15 s (135 k-points, light settings) and 33 s (48 k-points, spin-polarised) on 4 vCPUs (AMD EPYC).", "r²SCAN single point, 18 runs (spin-polarised): from 15 s (11 atoms, 135 k-points, light settings) to 8.3 min (22 atoms, 240 k-points) on 16 vCPUs (AMD EPYC), summing to 28 min.", "r²SCAN relaxation, 7 runs (spin-polarised): from 51 s (11 atoms, 160 k-points, 5 steps) to 12 min (22 atoms, 240 k-points, 2 steps) on 16 vCPUs, summing to 30 min.", "r²SCAN single point with band energies (22 atoms, 240 k-points, bands at 131 k-points, spin-polarised): 3.2 min on 16 vCPUs (AMD EPYC).", "r²SCAN single point with density of states (22 atoms, 40 k-points, 320-point k-mesh for the density of states, spin-polarised): 1.8 min on 16 vCPUs (Intel Xeon).", "r²SCAN+SOC single point with density of states (22 atoms, 40 k-points, 320-point k-mesh for the density of states): 4.0 min on 16 vCPUs (AMD EPYC).", "Together these used 18 vCPU-hours."]}}